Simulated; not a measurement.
{"formula": "Bi2Te3", "space_group": "R-3m", "property": "relaxed structure and ground state", "method": {"name": "OFR2", "program": "VASP 6.6.1", "in_general": "The crystal is relaxed with density functional theory in VASP, a plane-wave PAW code, using OFR2, a meta-GGA functional that takes the density's Laplacian in place of the orbitals' kinetic energy, with spin. DFT starts from a learned potential's guess (PET-MAD or PET-OMat) where that lies near the starting structure, and from the starting structure too where the guess goes far. A few collinear magnetic orders are tried wherever a moment survives, and the relaxation keeps the starting symmetry unless such an order lowers it. All this is at 0 K, for perfectly ordered crystals, without zero-point energy, spin–orbit coupling, a Hubbard U or long-range dispersion forces. VASP gives the energies, forces and stresses, and our own optimiser moves the atoms and the cell, with the stress corrected for the finite cutoff. In our tests 14 of 17 magnets with up to four atoms gave a result, for 4 to 38 core-hours each, and most larger ones hadn't after three hours on 16 CPUs. Its stress missed its energy's slope by enough to move the volumes of elemental H, Mn and Fe by 4 to 5%, and its forces on Zr were noisy by up to 0.08 eV/Å. Two elements that it doesn't take here converged in it to energies that seem too low by over 0.1 eV per atom, and a compound could do the same.", "caveats": ["Spin–orbit coupling, which is left out, may narrow or close this gap. In our tests on 266 insulators with bismuth, pooled over methods from PBE and r²SCAN to hybrids and G₀W₀, it took 0.45 eV off the gap in the median, and up to 1.7.", "In our tests this functional took one or more elements, which it isn't run on, to energies that seem too low by over 0.1 eV per atom. A compound could do the same."]}, "structure": {"cell": {"a": 4.372, "c": 31.583}, "sites": [["Bi", "6c", 0, 0, 0.3975], ["Te", "3a", 0, 0, 0], ["Te", "6c", 0, 0, 0.2152]], "relaxed_in": "OFR2", "starting_structure": "a measured one from the Crystallography Open Database", "before_relaxation": {"space_group": "R-3m", "cell": {"a": 4.395, "c": 30.44}, "sites": [["Bi", "6c", 0, 0, 0.4005], ["Te", "3a", 0, 0, 0], ["Te", "6c", 0, 0, 0.2097]]}}, "values": {"volume_Å3_per_atom": 34.86, "density_g_per_cm3": 7.63, "formation_energy_eV_per_atom": -0.247, "band_gap_eV": 0.66, "least_direct_gap_eV": 0.66, "magnetic_order": "none"}, "measured": ["Measured at an unlisted temperature: a = 4.395 Å and c = 30.440 Å (Feutelais et al., Materials Research Bulletin, 1993; COD 9012064). The relaxed volume is 2.7% larger. In the measured cell, the relaxed fractional coordinates put every atom within 0.17 Å of its measured place."], "notes_on_the_results": {"notes": ["Relaxed Bi₂Te₃: space group R-3m, 5 atoms in the primitive cell, 34.86 Å³ per atom, 7.63 g/cm³", "Neighbours: Bi has 6 Te (3 at 3.05 and 3 at 3.24 Å) [BiTe₆ octahedron, angles 85 to 92°]. Te1 has 6 Bi at 3.24 Å. Te2 has 3 Bi at 3.05 Å.", "The strongest bonds, judged by their lengths, form layers, and the shortest contact between those is Te–Te at 3.97 Å.", "DFT ends in this structure both from the starting structure and from a learned potential's guess.", "Formation energy: −0.247 eV per atom, from rhombohedral Bi (space group R-3m) and trigonal Te (space group P3_121).", "Magnetism: no moments survive from a start with parallel spins.", "Band gap (OFR2): 0.66 eV, direct, at Γ. Spin–orbit coupling, which is left out, may narrow or close this gap. In our tests on 266 insulators with bismuth, pooled over methods from PBE and r²SCAN to hybrids and G₀W₀, it took 0.45 eV off the gap in the median, and up to 1.7."]}, "run_times": {"this_calculation": ["VASP, OFR2 single point, 2 runs (5 atoms, spin-polarised, light settings): 48 s (49 k-points) and 53 s (32 k-points) on 4 vCPUs (Intel Xeon).", "The learned potential PET-OMat, finite-difference Hessian to precondition DFT's relaxation, 4 runs (5 atoms): 7 to 9 s each on 4 vCPUs, summing to 32 s.", "VASP, OFR2 relaxation, 3 runs (5 atoms): from 5.8 min (49 k-points, 5 steps) to 14 min (64 k-points, 4 steps) on 4 vCPUs, summing to 29 min.", "VASP, OFR2 relaxation (5 atoms, 121 k-points, 5 steps): 4.8 min on 16 vCPUs (AMD EPYC).", "VASP, OFR2 single point with band energies (5 atoms, 121 k-points, bands at 129 k-points): 3.3 min on 4 vCPUs (Intel Xeon).", "Together these used 3.6 vCPU-hours."]}}